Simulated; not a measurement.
{"formula": "SrNiNpS3", "space_group": "Cmcm", "property": "Bader charges", "method": {"name": "r²SCAN, with Bader's analysis of the density", "program": "our DFT code", "known_error": "In our tests on over 100 crystals, our DFT code's and VASP's mean charges of an element differed by 0.01 e in the median, and by about 0.3 e at most, in perchlorates, where our DFT code's match a calculation with all the electrons."}, "notes": ["A Bader charge is not an oxidation state: in a salt it's usually smaller, and in an alloy it also counts how the atoms share the space.", "Our own script averages the atoms' charges, and gives any maximum of the density on a bond between two like atoms of a non-metal or metalloid to those atoms.", "The values leave out spin–orbit coupling.", "The remaining notes are on the crystal's structure and ground state.", "A partly filled 5f shell has several states in r²SCAN, and a calculation can end in one that is up to 0.1 eV per atom above the lowest, with another gap and another ranking of the magnetic orders.", "The ground state's moments on neptunium are the spins alone, without the orbital moments that spin–orbit coupling brings. The real moments on neptunium, and their order, may be quite different, or they may vanish.", "r²SCAN puts the filled 5f levels of neptunium too high and the empty ones too low, so the real gap may be much wider than r²SCAN's.", "The ground state's two gaps alone don't show whether spin–orbit coupling has inverted the bands.", "r²SCAN can choose the wrong magnetic order, or give one to a crystal that really has none."], "caution": "The crystal's structure or ground state is in some doubt; see the notes after the results.", "structure": {"cell": {"a": 3.917, "b": 12.869, "c": 10.181}, "sites": [["Sr", "4c", 0, 0.2565, 0.25], ["Ni", "4c", 0, 0.5268, 0.25], ["Np", "4a", 0, 0, 0], ["S", "4c", 0, 0.9309, 0.25], ["S", "8f", 0, 0.3632, 0.5756]], "relaxed_in": "r²SCAN", "starting_structure": "a calculated one from the Alexandria database"}, "values": {"mean_charges_e": {"Sr": 1.53, "Ni": 0.25, "Np": 1.87, "S": -1.22}, "mean_basin_volumes_Å3": {"Sr": 18.6, "Ni": 13.1, "Np": 19.0, "S": 25.9}}, "ground_state": {"method": "r²SCAN", "program": "our DFT code", "energy_above_hull_meV_per_atom": 21, "magnetic_order": "ferrimagnetic", "kind_of_order_is_decided_in_this_method": false}, "notes_on_the_results": {"notes": ["The remaining notes are on the crystal's structure and ground state.", "The magnetic order is undecided, since the lowest states are too close to rank with confidence.", "The gap depends on the order: in r²SCAN and on the same k-points, another state, with opposed spins and no net moment, has a gap that is 0.12 eV wider."]}, "run_times": {"this_property": ["Our DFT code, r²SCAN single point with Bader charges (12 atoms, 180 k-points, spin-polarised): 46 s on 16 vCPUs (Intel Xeon)."]}}